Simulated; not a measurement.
{"formula": "V6PtGe", "space_group": "Pm-3", "property": "optical response and colour of a metal", "method": {"name": "r²SCAN", "program": "dft", "known_error": "In our tests on 21 metals, its reflectance near 633 nm missed the measured one by 4 percentage points in the median, but by 19 to 28 in copper, TiN and AuAl₂, and in an earlier test by 38 in VN."}, "notes": ["The spectrum is that of independent particles, without local fields or spin–orbit coupling. The free electrons' damping isn't calculated, but taken as 0.1 eV. The transitions between bands are smeared by 0.1 eV, and their lifetimes, which would smooth peaks and dips, are left out.", "A reflectance is a flat surface's at normal incidence, and the colour is that of its mirror reflection in daylight. They and ε are means over polarisations. The film is free-standing and has that mean ε, and the sunlight is AM1.5G. The sphere is far smaller than the wavelength, and a value for a range is a mean over photon energy.", "These are the figures of the magnetic order that is given, and can change much with that order. The plasma energy and colour can be far off if the moments are false. Its magnetic order, with its orbitals, has less symmetry than the structure, and so adds to any difference between polarisations. Domains, or warmth, would average that part out.", "The lowest plasmon is taken as the first energy at which ε₁ rises through zero with an ε₂ under 2, or under 5 if that zero is sharp. The strongest peak of energy loss can lie far higher. Over 8 eV ε₁ often grazes zero, so the plasmon can be many eV wide, and another zero could have counted. Its energy hasn't been tested against measurement."], "caution": "The crystal's structure or ground state is in some doubt; see the notes after the results.", "structure": {"cell": {"a": 4.774}, "sites": [["V", "6f", 0.2498, 0, 0.5], ["Pt", "1a", 0, 0, 0], ["Ge", "1b", 0.5, 0.5, 0.5]], "relaxed_in": "r²SCAN", "starting_structure": "a calculated one, made by putting other elements into a structure from the Materials Project or the Crystallography Open Database and relaxing it with the learned potential PET-OMat"}, "values": {"unscreened_plasma_energy_of_free_electrons_eV": 1.95, "least_unscreened_plasma_energy_over_polarisations_eV": 1.89, "lowest_plasmon_eV": 18.08, "interband_onset_eV": null, "reflectance_percent": {"450 nm": 61, "550 nm": 65, "633 nm": 68, "650 nm": 68}, "permittivity_at_633_nm": {"ε1": -9.6, "ε2": 38}, "interband_ε2": {"0.5 eV": 91, "0.75 eV": 47, "1 eV": 52, "1.25 eV": 58, "1.5 eV": 50, "2 eV": 36, "3 eV": 19, "5 eV": 9.3}, "plasmonic_quality_−ε1/ε2_at_633_nm": 0.25, "colour_CIELAB": {"L*": 85, "a*": 1, "b*": 4, "C*": 4}, "sunlight_absorbed_by_an_opaque_piece_percent": 35, "daylight_through_a_10_nm_film_percent": 13, "absorption_of_a_small_sphere_in_water_um2_per_um3": {"400 to 700 nm": 11, "700 to 1350 nm": 2.7}, "mean_interband_ε2_from_800_to_2500_nm": 54}, "ground_state": {"method": "r²SCAN", "program": "dft", "energy_above_hull_meV_per_atom": 17, "magnetic_order": "antiferromagnetic", "kind_of_order_is_decided_in_this_method": false}, "notes_on_the_results": {"notes": ["The free electrons' plasma energy is 1.95 eV (2.1 at 55° from b, 1.9 at 45° from c and 1.9 at 35° from a). The mean ε₁ first rises through zero at 0.68 eV, but with an ε₂ of 52 that is too damped to count as a plasmon. The lowest zero that is sharp, or has little loss, is the plasmon at 18.08 eV.", "The mean ε₂ of the transitions between bands is already over 1 at 0.3 eV, the lowest energy that is looked at, so no onset is given. A clear window, in which it stays under 1 just above the plasmon, is looked for only where the plasmon lies under 5 eV.", "The absorption of a small sphere of it in water has no strong, clear peak between 0.5 and 5 eV, but rises to 58 μm² per μm³ by 5 eV. The sphere's plasmon needs ε₁ near −3.5 and a small ε₂.", "The remaining notes are on the crystal's structure and ground state.", "The magnetic order is undecided, since the lowest states are too close to rank with confidence. DFT often gives a metal weak moments that the real one lacks, so this one's may not be real.", "In its magnetic order, a distortion strains the crystal by up to 0.3% and shifts atoms by up to 0.01 Å, which is averaged out in the structure that is given."]}, "run_times": {"this_property": ["r²SCAN single point with independent-particle optics (8 atoms, 864 k-points, 127 bands, k·p interpolation between the k-points, spin-polarised): 91 s on 16 vCPUs (AMD EPYC)."]}}